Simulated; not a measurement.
{"formula": "TaMn2", "space_group": "P6_3/mmc", "property": "relaxed structure and ground state", "method": {"name": "SCAN", "program": "VASP 6.6.1", "in_general": "The crystal is relaxed with density functional theory in VASP, a plane-wave PAW code, using SCAN, a meta-GGA functional, with spin. DFT starts from a learned potential's guess (PET-MAD or PET-OMat) where that lies near the starting structure, and from the starting structure too where the guess goes far. A few collinear magnetic orders are tried wherever a moment survives, and the relaxation keeps the starting symmetry unless such an order lowers it. All this is at 0 K, for perfectly ordered crystals, without zero-point energy, spin–orbit coupling, a Hubbard U or long-range dispersion forces. VASP gives the energies, forces and stresses, and our own optimiser moves the atoms and the cell, with the stress corrected for the finite cutoff."}, "caution": "Some of these results are doubtful; see the notes after them.", "values": {"volume_Å3_per_atom": 13.87, "density_g_per_cm3": 11.61, "formation_energy_eV_per_atom": -0.071, "band_gap_eV": 0.0, "magnetic_order": "antiferromagnetic", "net_spin_moment_μB_per_formula_unit": 0.0, "largest_atomic_spin_moment_μB": 2.53}, "structure": {"cell": {"a": 4.925, "c": 7.923}, "sites": [["Ta", "4f", "1/3", "2/3", 0.0686], ["Mn", "2a", 0, 0, 0], ["Mn", "6h", 0.8282, 0.6564, 0.25]], "relaxed_in": "SCAN", "starting_structure": "a calculated one from the Materials Project", "before_relaxation": {"space_group": "P6_3/mmc", "cell": {"a": 4.952, "c": 7.869}, "sites": [["Ta", "4f", "1/3", "2/3", 0.0603], ["Mn", "2a", 0, 0, 0], ["Mn", "6h", 0.8301, 0.6602, 0.25]]}}, "notes_on_the_results": {"notes": ["Relaxed TaMn₂: space group P6_3/mmc, 12 atoms in the primitive cell, 13.87 Å³ per atom, 11.61 g/cm³", "Neighbours: Ta has 12 Mn (6 at 2.85, 3 at 2.88 and 3 at 2.90 Å) and 4 Ta (1 at 2.87 and 3 at 3.04 Å). Mn1 has 6 Mn at 2.46 Å and 6 Ta at 2.90 Å [icosahedron]. Mn2 has 6 Mn (2 at 2.39, 2 at 2.46 and 2 at 2.54 Å) and 6 Ta (4 at 2.85 and 2 at 2.88 Å) [icosahedron].", "Formation energy: −0.071 eV per atom, from bcc Ta (space group Im-3m) and antiferromagnetic δ-Mn (space group Im-3m, not its usual form).", "Magnetism: antiferromagnetic, with no net moment. Spins are opposed in 2/3 of the Mn2–Mn2 pairs at 2.39 Å and in all of the Mn1–Mn2 pairs at 2.46 Å. The moments within atomic spheres, whose radii are about 0.4 of each atom's shortest bond and so grow with it, are Mn1 ±2.52; Mn2 ±2.53 and ±2.48 μB.", "This is the lowest state found from 37 collinear starts (one more did not converge). On one structure close to the final one, rougher runs with fewer k-points give the states these energies in meV per Mn, by the share of pairs that are opposed: this order (2/3 of Mn2–Mn2 at 2.39 Å and all of Mn1–Mn2 at 2.46 Å), −133; 2/3 of Mn2–Mn2 at 2.39 Å and none of Mn1–Mn2 at 2.46 Å (0.3 to 2.3 μB on Mn), −63; 2/3 of Mn2–Mn2 at 2.39 Å and 1/3 of Mn1–Mn2 at 2.46 Å, −39; parallel (2.1 μB on only 3/4 of the Mn), 0. With each relaxed and with the full k-points, this state lies 136 meV per Mn below parallel spins. The list leaves out further states, from −7.6 up.", "By our own fit to the orders' energies, the couplings compete. So a non-collinear order, which this search leaves out, is likely to be lower.", "Parallel spins gain 52 meV per Mn over the state without moments, to which they first led, when they are relaxed from the opposed order's symmetrised structure and larger moments. That shifts atoms by up to 0.03 Å, and the gain includes any tilts or other moves that come with it. The comparison of the orders is with that state.", "This order strains the crystal by up to 1.0% and shifts atoms by up to 0.07 Å, which is averaged out in the structure above.", "Band gap (SCAN): none, so it is a metal. The density of states at the Fermi level, averaged over about 0.1 eV, is 0.84 per eV per atom."]}, "run_times": {"this_calculation": ["VASP, SCAN single point, 12 runs (12 atoms, light settings): from 7.8 min (196 k-points) to 78 min (192 k-points, spin-polarised) on 4 vCPUs, summing to 8.7 h.", "VASP, SCAN single point, 36 runs (spin-polarised): from 5.3 min (12 atoms, 196 k-points, light settings) to 3.0 h (24 atoms, 96 k-points, light settings) on 16 vCPUs, summing to 27 h.", "The learned potential PET-OMat, finite-difference Hessian to precondition DFT's relaxation, 11 runs: from 8 s to 16 s (both of those: 12 atoms) on 4 vCPUs, summing to 2.2 min.", "VASP, SCAN relaxation, with its SCF unconverged, 3 runs (12 atoms, spin-polarised): from 79 min (144 k-points) to 1.9 h (196 k-points) on 16 vCPUs (AMD EPYC), summing to 5.1 h.", "VASP, SCAN relaxation, with its SCF unconverged, 2 runs (24 atoms, 60 k-points, spin-polarised): 2.7 to 4.5 h each on 32 vCPUs (Intel Xeon).", "VASP, check of an input that wasn't run, unfinished, 5 runs: 1 to 2 s each on 16 vCPUs, summing to 9 s.", "VASP, check of an input that wasn't run, unfinished: 1 s on 32 vCPUs (Intel Xeon).", "VASP, check of an input that wasn't run, unfinished: 2 s on 4 vCPUs (AMD EPYC).", "VASP, SCAN relaxation, 7 runs (12 atoms): from 22 min (320 k-points, 5 steps) to 5.6 h (196 k-points, spin-polarised, 7 steps) on 16 vCPUs, summing to 17 h.", "VASP, SCAN relaxation, 2 runs (24 atoms, spin-polarised): 2.4 h (60 k-points, 7 steps) and 2.4 h (144 k-points, 4 steps) on 32 vCPUs (AMD EPYC).", "VASP, SCAN single point, with its SCF unconverged, 3 runs (24 atoms, spin-polarised): from 4.3 h (96 k-points, light settings) to 4.5 h (144 k-points) on 16 vCPUs (AMD EPYC), summing to 13 h.", "VASP, SCAN single point, with its SCF unconverged, 2 runs (12 atoms, 192 k-points, spin-polarised, light settings): 2.7 h each on 4 vCPUs (AMD EPYC).", "VASP, SCAN relaxation, unfinished (12 atoms, 144 k-points, spin-polarised): 6.0 h on 16 vCPUs (AMD EPYC).", "VASP, SCAN single point with band energies (24 atoms, 144 k-points, bands at 87 k-points, spin-polarised): 70 min on 32 vCPUs (Intel Xeon).", "Together these used 1568 vCPU-hours."]}}